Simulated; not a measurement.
{"formula": "Ag2GaBS4", "space_group": "I-4", "property": "point defect", "of": {"defect": "Ag on Ga's site"}, "method": {"name": "r²SCAN supercell at one k-point, searched from several starting structures in PBEsol, corrected for its size, and set against HSE06's band edges", "program": "VASP 6.6.1, with our DFT code for the band edges and the permittivity, and pydefect 0.10.1 for the correction", "known_error": "This sort of defect wasn't checked systematically, but donors' levels deeper than 0.1 eV were 0.4 eV from measured ones on average, and anion vacancies' 0.6 eV; formation energies were 0.5 eV off for Schottky and Frenkel pairs, nearly all in halides, and a like calculation of neutral oxygen vacancies was 0.8 eV off."}, "notes": ["Charges from +2 to −4 were calculated, in a supercell of 48 atoms whose images lie 10.1 Å apart. There, at one mean-value k-point, away from Γ, VASP relaxed 21 defect structures with PBEsol, and then, with r²SCAN, the best at each charge that the defect held. A relaxation stops, often at its first step in the second functional, once it is predicted to gain under 4 meV more in the first or 8 meV in the second, and that gain is counted. One that runs out of steps may have up to 50 meV left. The size correction (after Kumagai and Oba) uses a static permittivity of 9.0 to 9.5 by axis.", "Each charge's spin was chosen at a k-point that splits degenerate levels, and in PBEsol unless another came close there, so a higher one may be the true one. Only the nearest neighbours are listed, so longer bonds may be left out.", "The remaining notes are on the crystal's structure and ground state.", "r²SCAN puts Cu's and Ag's filled d levels too high, so such a compound's gap is typically 0.6 to 1.1 eV too narrow, and can close."], "caution": "Some of these results are doubtful; see the notes after them.", "structure": {"cell": {"a": 5.611, "c": 9.543}, "sites": [["Ag", "2a", 0, 0, 0], ["Ag", "2c", 0, 0.5, 0.25], ["Ga", "2b", 0, 0, 0.5], ["B", "2d", 0, 0.5, 0.75], ["S", "8g", 0.1853, 0.2802, 0.637]], "relaxed_in": "r²SCAN", "starting_structure": "a calculated one from the Alexandria database"}, "values": {"stable_charges": null, "transition_levels": null, "formation_energy_with_fermi_level_at_valence_band_top_eV": null, "formation_energy_with_fermi_level_in_mid_gap_eV": null}, "ground_state": {"method": "r²SCAN", "program": "our DFT code", "energy_above_hull_meV_per_atom": 20, "magnetic_order": "none"}, "notes_on_the_results": {"notes": ["The band edges are HSE06's, by our DFT code, 2.8 eV apart. Aligned by the mean electrostatic potential, HSE06's valence-band top lies 0.51 eV below r²SCAN's, and its conduction-band bottom 0.21 eV above r²SCAN's, whose gap is 2.09 eV with the supercell's settings. Unless it is said below, a deep level stays put while those edges move, so its depth changes by that edge's shift.", "The defect's levels aren't settled, since at a charge of −4 the whole cell rearranged. Started from the same rearrangement, the perfect supercell gains nothing that matters in PBEsol, so the rearrangement is the defect's own, and reaches too far for this cell.", "The study goes on without counting those runs of the defect, so none of the numbers below is settled. That leaves no calculated state at a charge of −4, though one there may be stable. It may lie far lower, so any formation energy below may be far too high, and any charge beyond those that were calculated is a guess. As the Fermi level rises through the gap, the defect's charge goes from 0 to −1, then −2. (0/−1) lies 0.35 eV above the valence-band top and 2.47 eV below the conduction-band bottom. (−1/−2) lies 1.38 eV above the valence-band top and 1.44 eV below the conduction-band bottom. At a charge of 0 the hole has a wide orbital made of the band's own states, so that hole's energy is counted from the valence-band top, and moves with it from r²SCAN to HSE06. But one of the defect's orbitals is on the border between those that move with their band edge and those that don't, which leaves its acceptor level (between 0.35 and 0.87 eV above the valence-band top), its deepest level (between 0.87 and 1.38 eV from the nearer band edge) and its level (−1/−2) unsettled.", "At a charge of −2, it has 4 S at 2.45 to 2.51 Å, where Ga had 4 S at 2.29 Å. At a charge of −1, with one unpaired electron and 47% of the atoms' spin on one Ag and four S, it has 4 S at 2.43 to 2.50 Å, where Ga had 4 S at 2.29 Å. At a charge of 0, with two unpaired electrons and 44% of the atoms' spin on one Ag and four S, it has 4 S at 2.47 to 2.50 Å, where Ga had 4 S at 2.29 Å.", "Formation energy, not settled: 0.40 eV with the Fermi level in mid-gap (1.48 eV at the valence-band top and −2.42 eV at the conduction-band bottom), under the conditions of growth that favour the defect most, with chemical potentials, counted from the elements at 0 K, of −0.11 eV for Ag and −2.06 eV for Ga, in equilibrium with solid AgBS₂ (structure by analogy), solid AgGaS₂ from the Materials Project, solid BS₂ and solid Ag₃BS₃ (structure by analogy). Under the conditions that favour it least, it costs 0.36 eV more. Where the energy is below zero, the defect would form until it had moved the Fermi level. These energies put the crystal 20 meV per atom above its competing phases of other formulas, which is within the functional's error, so it is taken as level with them, which narrows the chemical potentials' range or fixes them.", "At a charge of −1 the defect can capture an electron from the conduction-band bottom, which frees 1.44 eV. Its luminescence isn't settled, since its level (−1/−2) turns on whether one of its orbitals moves with a band edge, which is in doubt, so these numbers are only for information. The atoms then move, by 2.4 amu^½ Å in mass-weighted distance, and give 0.16 eV to phonons, so the emission peaks at 1.28 eV. Of that relaxation, 0.10 eV is the correction for the cell's size, mostly for the ions' polarisation beyond it. The motion and its forces are only those within the cell. They relax too little within the cell for the phonons' energy to be told from noise, but by a classical estimate the band is 0.21 eV wide at half its height at 300 K. As it came, that energy is 43 meV, for a Huang–Rhys factor of 3.6, which is only for information. The two states' parabolas cross 2.6 eV up, which is the classical barrier to capture without light. Any error in HSE06's gap passes into these energies.", "At a charge of −4 at least one starting structure didn't settle, or rearranged the whole cell, and is left out. Where Ag has a partly filled d or f shell, its levels are less sure, since r²SCAN misplaces such a shell.", "These further numbers aren't settled. A state at a charge of −4 isn't counted, since the whole cell rearranged. If it is counted, then by r²SCAN's own states, at +2, +1, 0, −1, −2, −3 and −4, the uncounted state at a charge of −4 misses being stable by 0.31 eV."]}, "run_times": {"this_property": ["Our DFT code, r²SCAN single point (8 atoms, 4×4×4 k-mesh): 8 s on 4 vCPUs (AMD EPYC).", "Our DFT code, HSE06 single point with band energies (8 atoms, 4×4×4 k-mesh, bands at 1 k-point): 25 s on 16 vCPUs (AMD EPYC).", "Our DFT code, r²SCAN single point with band energies (8 atoms, 5×5×5 k-mesh, bands at 4 k-points): 7 s on 4 vCPUs (AMD EPYC).", "Our DFT code, r²SCAN DFPT Γ-point phonons, permittivity and Born charges with their ground state (8 atoms, 5×5×5 k-mesh, further k-points of its own for the field's response): 21 s on 16 vCPUs (AMD EPYC).", "pydefect, finite-size charge corrections, 27 runs: 2 s each on 4 vCPUs (Intel Xeon), summing to 54 s.", "Its runs, timed or not, include those on the perfect crystal, and any on an element, but not those behind its hull of competing phases."]}}